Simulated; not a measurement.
{"formula": "Sn3O2F2", "space_group": "Pnma", "property": "refractive index and optical absorption", "method": {"name": "r²SCAN+rVV10 by independent particles, moved to HSE06's gap, without excitons, local fields, phonons or spin–orbit coupling", "program": "dft", "known_error": "In our tests on 54 crystals with direct gaps over 1.2 eV, it missed the refractive index measured below the gap by 3% on average, while Abbe numbers were about a quarter too high, and absorption near the edge was often only half the measured."}, "notes": ["Local fields would lower the index and the absorption most for light polarised perpendicular to its chains.", "The onsets share the error of HSE06's gap. In our tests on 31 oxides and halides of Zn, Cd, Ga, In, Ge, Sn or Sb, HSE06's gap was nearly always narrower than the measured one, by 0.55 eV on average.", "Coordinates of k are in the reciprocal axes of the conventional cell.", "The remaining notes are on the crystal's structure and ground state.", "The gap in r²SCAN+rVV10 is typically 20 to 30% too narrow, by our tests."], "structure": {"cell": {"a": 12.172, "b": 5.303, "c": 8.648}, "sites": [["Sn", "4c", 0.0829, 0.25, 0.1918], ["Sn", "4c", 0.0678, 0.25, 0.5973], ["Sn", "4c", 0.2812, 0.25, 0.8703], ["O", "8d", 0.0781, 0.0019, 0.3942], ["F", "4c", 0.2481, 0.25, 0.2386], ["F", "4c", 0.3381, 0.25, 0.6458]], "relaxed_in": "r²SCAN+rVV10", "starting_structure": "a calculated one from the Materials Project"}, "values": {"refractive_index_at_long_wavelengths": 2.04, "electronic_permittivity": 4.17, "refractive_index_at_589_nm": 2.14, "refractive_index_at_589_nm_by_polarisation": {"along a": 2.16, "along b": 2.08, "along c": 2.19}, "birefringence_at_long_wavelengths": 0.07, "birefringence_at_589_nm": 0.103, "abbe_number": 13, "onset_of_direct_absorption_at_1_per_μm_eV": 3.44, "onset_above_band_gap_eV": 0.23, "onset_of_direct_absorption_at_10_per_μm_eV": 3.61, "direct_absorption_at_589_nm_per_μm": 0, "efficiency_of_an_ideal_solar_cell_0.5_μm_thick_by_direct_absorption_percent": 1.5}, "ground_state": {"method": "r²SCAN+rVV10", "program": "dft", "energy_above_hull_meV_per_atom": 84, "magnetic_order": "none"}, "notes_on_the_results": {"notes": ["Every transition is moved up by 0.60 eV, which makes the least direct gap 3.39 eV, as in HSE06. The band gap in HSE06 is 3.21 eV, and without phonons nothing is absorbed between the two.", "The transition across r²SCAN+rVV10's least direct gap, at a point near k = (0, 0.39, 0.09), is weak: its Kane energy 2|p|²/m is 0.04 eV, as a mean over polarisations (0.00 along a, 0.13 along b and 0.00 along c). The first transition at that point whose mean Kane energy is 1 eV or more lies 1.31 eV higher.", "The polarisations' onsets lie close together: their spread, from where one reaches 1 per μm to where all do, is 0.02 eV.", "Up to 10 eV, the mean ε₂, smoothed by 0.1 eV, has peaks of 2.9 at 3.9 eV, 6.6 at 5.6 eV and 4.5 at 7.7 eV."]}, "run_times": {"this_property": ["HSE06 single point with band energies (28 atoms, 30 k-points, bands at 11 k-points): 39 s on 32 vCPUs (AMD EPYC).", "r²SCAN+rVV10 single point with independent-particle optics (28 atoms, 36 k-points, 18-point k-mesh for the optics, 243 bands, k·p interpolation between the k-points): 41 s on 16 vCPUs (AMD EPYC).", "r²SCAN+rVV10 single point with independent-particle optics (28 atoms, 36 k-points, 1 k-point for the optics, 51 empty bands): 24 s on 16 vCPUs (AMD EPYC).", "Together these used 38 vCPU-minutes."]}}